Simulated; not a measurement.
{"formula": "Ta5Au", "space_group": "Cmmm", "property": "relaxed structure and formation energy", "method": {"name": "r²SCAN", "program": "our DFT code", "known_error": "On alloys and other crystals with few anions or none in our tests, it missed measured formation enthalpies by 0.05 eV per atom and volumes by 1.5% on average. Its competing phases and elements may have used any of our builds. Put on one zero, their energies agreed within 0.13 meV per atom in nine of ten, but about one magnetic run in fifty ended in another state."}, "notes": ["A learned potential took the relaxation's first steps, and DFT finished it. No distortion of lower symmetry was looked for, except any that an order of spins or orbitals brings, so the crystal may be unstable against one.", "The values with spin–orbit coupling rest on a further run, with no atom moved. All the others leave it out. In our tests on six compounds, our DFT code and VASP differed by 0.01 eV per atom on average in the coupling's effect on the formation energy.", "The hull is built from a list of measured and predicted phases of these elements, in the same method. Most of those were relaxed by a learned potential and then loosely by DFT, which in a few left the potential's cell as it was.", "In our tests the cohesive energies of 22 transition metals missed by 0.4 eV per atom on average, and a compound carries its elements' errors in proportion.", "The states at the Fermi level are averaged over about 0.1 eV.", "A label such as Ta1 counts that element's sites, in the structure's order.", "The formation energy is relative to bcc Ta and fcc Au.", "Our list of phases has no other structure of this formula, so none was compared."], "structure": {"cell": {"a": 3.441, "b": 13.444, "c": 4.611}, "sites": [["Ta", "2a", 0, 0, 0], ["Ta", "4i", 0, 0.3339, 0], ["Ta", "4j", 0, 0.1669, 0.5], ["Au", "2c", 0.5, 0, 0.5]], "relaxed_in": "r²SCAN", "before_relaxation": {"source": "a calculated one from the Alexandria database", "space_group": "Cmmm", "cell": {"a": 3.401, "b": 13.612, "c": 4.686}, "sites": [["Ta", "2a", 0, 0, 0], ["Ta", "4i", 0, 0.3336, 0], ["Ta", "4j", 0, 0.1677, 0.5], ["Au", "2c", 0.5, 0, 0.5]]}}, "values": {"formation_energy_eV_per_atom": -0.026, "energy_above_hull_meV_per_atom": 58, "cohesive_energy_eV_per_atom": 7.23, "band_gap_eV": 0.0, "states_at_fermi_level_per_eV_per_atom": 0.89, "unenhanced_sommerfeld_coefficient_mJ_per_K2_per_mol_of_atoms": 2.1, "density_g_per_cm3": 17.15, "volume_Å3_per_atom": 17.77, "magnetic_order": "none", "formation_energy_with_spin_orbit_eV_per_atom": -0.045, "band_gap_with_spin_orbit_eV": 0.0, "states_at_fermi_level_with_spin_orbit_per_eV_per_atom": 0.91, "dimensions_of_bonding": 3, "is_polar": false, "nearest_neighbours_Å": {"Ta–Ta": 2.82, "Ta–Au": 2.83}, "neighbours": {"Ta1": "10 Ta (4 at 2.82, 4 at 3.22 and 2 at 3.44 Å) and 4 Au at 2.88 Å", "Ta2": "12 Ta at 2.82 to 3.44 Å and 2 Au at 3.21 Å", "Ta3": "12 Ta at 2.82 to 3.44 Å and 2 Au at 2.83 Å", "Au": "12 Ta (4 at 2.83, 4 at 2.88 and 4 at 3.21 Å)"}, "shortest_distances_of_other_pairs_Å": {"Au–Au": 3.44}, "lowest_mixture_of_other_formulas": [{"formula": "Ta8Au", "space_group": "I4/mmm", "share_of_atoms": 0.808, "formation_energy_eV_per_atom": -0.062, "structure_is_from": "Alexandria"}, {"formula": "Ta3Au2", "space_group": "I4/mmm", "share_of_atoms": 0.192, "formation_energy_eV_per_atom": -0.172, "structure_is_by_analogy": true}], "energy_above_that_mixture_meV_per_atom": 58}, "notes_on_the_results": {"notes": ["The relaxed crystal is itself among the listed phases, one from Alexandria.", "No lower state came from starting with parallel or opposed spins."]}, "run_times": {"relaxation_and_ground_state": ["The learned potential PET-MAD, first guess at the structure, which DFT may not use (6 atoms): 16 s on 4 vCPUs (Intel Xeon).", "Our DFT code, r²SCAN single point, 17 runs: from 5 s (6 atoms, 80 k-points, spin-polarised) to 39 s (12 atoms, 160 k-points, spin-polarised, light settings) on 4 vCPUs, summing to 4.5 min.", "Our DFT code, r²SCAN relaxation (6 atoms, 360 k-points, 7 steps): 13 s on 4 vCPUs (Intel Xeon 6975P-C).", "Our DFT code, r²SCAN relaxation (6 atoms, 864 k-points, 4 steps): 9 s on 16 vCPUs (AMD EPYC).", "Our DFT code, r²SCAN single point with band energies (6 atoms, 450 k-points, bands at 346 k-points): 23 s on 4 vCPUs (Intel Xeon 6975P-C).", "Our DFT code, r²SCAN single point with density of states (6 atoms, 300 k-points, 2,400-point k-mesh for the density of states): 8 s on 4 vCPUs (AMD EPYC 9R45).", "Our DFT code, r²SCAN+SOC single point with density of states (6 atoms, 300 k-points, 2,400-point k-mesh for the density of states): 98 s on 4 vCPUs (Intel Xeon Platinum 8488C).", "Together these used 31 vCPU-minutes."]}}